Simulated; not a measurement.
{"formula": "Ra2ScPuO6", "space_group": "Fm-3m", "property": "Bader charges", "method": {"name": "r²SCAN+U (U = 1 eV on Pu), with Bader's analysis of the density", "program": "our DFT code", "known_error": "In our tests on over 100 crystals, our DFT code's and VASP's mean charges of an element differed by 0.01 e in the median, and by about 0.3 e at most, in perchlorates, where our DFT code's match a calculation with all the electrons."}, "notes": ["A Bader charge is not an oxidation state: in a salt it's usually smaller, and in an alloy it also counts how the atoms share the space.", "Our own script averages the atoms' charges, and gives any maximum of the density on a bond between two like atoms of a non-metal or metalloid to those atoms.", "The values leave out spin–orbit coupling.", "The remaining notes are on the crystal's structure and ground state.", "Nearly all the compounds of Ra from which the hull is built are copies of like elements' compounds, so a missing competing phase is likelier than usual.", "r²SCAN+U can choose the wrong magnetic order, or give one to a crystal that really has none."], "caution": "The crystal's structure or ground state is in some doubt; see the notes after the results.", "values": {"mean_charges_e": {"Ra": 1.61, "Sc": 2.1, "Pu": 2.55, "O": -1.31}, "mean_basin_volumes_Å3": {"Ra": 25.4, "Sc": 8.5, "Pu": 14.2, "O": 13.9}}, "structure": {"cell": {"a": 8.561}, "sites": [["Ra", "8c", 0.25, 0.25, 0.25], ["Sc", "4a", 0, 0, 0], ["Pu", "4b", 0.5, 0.5, 0.5], ["O", "24e", 0.2491, 0, 0]], "relaxed_in": "r²SCAN+U (U = 1 eV on Pu)", "starting_structure": "a guess, made by putting other elements into another crystal's structure, with its cell estimated from like compounds, by learned potentials and a fit to DFT's volumes"}, "ground_state": {"method": "r²SCAN+U", "program": "our DFT code", "energy_above_hull_meV_per_atom": 0, "magnetic_order": "antiferromagnetic"}, "notes_on_the_results": {"notes": ["The remaining notes are on the crystal's structure and ground state.", "The ground state's moments on plutonium are the spins alone, without the orbital moments that spin–orbit coupling brings. The real moments on plutonium, and their order, may be quite different, or they may vanish."]}, "run_times": {"this_property": ["Our DFT code, r²SCAN+U single point with Bader charges (20 atoms, 108 k-points, spin-polarised): 20 s on 16 vCPUs (Intel Xeon)."]}}